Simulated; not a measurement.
{"material": "amorphous SiO₂/largely crystalline HfO₂ with an oxide layer of In", "family": "dipole layers between amorphous silica and largely crystalline hafnia", "design": {"dopant": "In", "codopant": null, "share": 50}, "added_cations_1e14_per_cm2": {"In": 7.26}, "method": "Learned potentials made this structure. NEP89 quenched the two films, and PET-MAD relaxed them, and then, with every mass set to 25 u, melted the middle of the stack at 5000 K, held it at 3200 K for 4.5 ps, cooled it to 1400 K in 9 ps and then to 100 K, and relaxed it. r²SCAN at 500 eV (PAW, Γ point, dipole correction) then relaxed it for up to 12 steps, towards 0.12 eV/Å. Atoms tagged 0 stayed where the potentials put them, and those tagged 2 moved as one body. The undoped stacks' and crystalline oxides' values were calculated beforehand in the DFT code, with the same PAW files. A threshold shift is the vacuum step of a blank, which is the same stack with a layer of HfO₂, less this stack's.", "check_against_measurements": "This method missed its check: for six elements, differences between mean shifts were 0.32 V off, where 0.25 was allowed and predicting no change gives 0.44. That supports a large change's direction, and not its size. The other quantities are unchecked. No measured shift was compared for In.", "limits": "There is no silicon channel, gate metal or fixed charge, and the layer was put at the interface by hand. The potentials have no explicit long-range electrostatics. PET-MAD's energies favour large dipoles more than r²SCAN's do, so it probably exaggerates differences between layers. The slab's free faces can set its gap. The melt's height is fixed by an assumed volume for each oxide, which the added thickness mostly repeats.", "note": "This is one small glass. Its step scatters from glass to glass by 0.6 to 1.2 V, depending on the layer, so only the mean of many is a prediction. A state's shares are as the DFT code divides it among the atoms, and another division would give other shares.", "zero_of_the_shifts": "The blank only adds HfO₂ to HfO₂, which should shift nothing, yet its vacuum step lies 0.26 ± 0.05 V from that of the stack with no layer, for an unknown cause. So the zero of these shifts is unsure by about that much, and those from the blank were mostly more negative than the measured ones. This layer's mean shift is negative from the blank and positive from the stack with no layer, so the calculation doesn't show which way it moves a threshold.", "threshold_shift_of_all_cells_V": {"mean": -0.026, "standard_error": 0.066, "cells": 124, "mean_from_the_stack_with_no_layer": 0.25}, "r2SCAN": {"vacuum_step_hafnia_less_silica_eV": -0.371, "slab_gap_eV": 2.352, "highest_filled_state_shares": {"O": 0.96, "Si": 0.0, "Hf": 0.04, "In": 0.0}, "lowest_empty_state_shares": {"O": 0.54, "Si": 0.03, "Hf": 0.02, "In": 0.41}, "threshold_shift_V": -1.319, "largest_force_left_eV_per_angstrom": 0.101, "dopants": {"In": {"effective_coordination_number": 4.79, "oxygen_bond_angstrom": 2.118, "share_of_its_oxygens_on_Si": 0.31, "share_of_its_oxygens_on_Hf": 0.66}}, "Si_O_Si_bridges": 43, "oxygens_on_one_Si": 9, "O_O_bonds": 0}, "structure_from_the_learned_potentials": {"cell_angstrom": [10.5, 10.5, 29.0], "elements": "O O O O O O O O O Si O O Si Si O Si Si Si O O O O O O O Si O O O O O Si O O O O O O O O O O Si Si Si O Si O O O Si O O O Si Si O O Si Si Si O Si O Si Si O O Si O Si Si O Hf O O O O O O O Hf Hf O O O Hf Hf O Hf O O O Hf Hf O Hf O O O Hf O O O O O O Hf O O O O Hf O O Hf O Hf Hf O O O O Hf O Hf O O O O O Hf O Hf Hf O Hf Hf O Hf O Hf O O O O In O O In In In O In O In O In O O O O O In", "tags": "10010001001010111010110111011000110111100011001000000010111011111011000022212112122111212112221111111212121121222111112212211211122222122122212211111111111111111111", "positions_angstrom": [[2.484, 1.946, 10.611], [7.977, 2.748, 7.005], [0.426, 9.484, 7.588], [2.34, 4.784, 14.417], [2.584, 2.646, 5.878], [4.185, 0.449, 6.339], [9.515, 9.741, 5.401], [1.587, 5.71, 9.998], [2.039, 4.202, 7.904], [7.746, 1.691, 8.201], [10.112, 9.423, 12.371], [6.371, 1.012, 7.744], [2.21, 0.754, 9.577], [0.568, 9.525, 5.961], [5.426, 4.085, 13.713], [5.31, 5.044, 9.878], [1.784, 6.651, 11.282], [9.56, 9.828, 8.375], [5.66, 0.419, 10.38], [1.297, 8.131, 5.464], [8.41, 6.17, 10.303], [3.25, 10.045, 9.72], [8.597, 4.931, 5.764], [7.846, 7.947, 12.255], [7.606, 1.987, 9.811], [2.434, 1.624, 12.239], [0.085, 3.268, 6.376], [7.966, 5.318, 12.768], [4.965, 7.662, 13.438], [8.351, 9.051, 7.62], [9.152, 0.88, 8.205], [5.559, 10.349, 6.997], [3.868, 2.234, 12.698], [1.324, 8.163, 10.944], [2.138, 6.81, 7.64], [0.777, 0.163, 10.08], [9.491, 9.071, 9.831], [6.459, 2.252, 12.15], [1.165, 2.288, 12.948], [9.245, 4.48, 8.348], [2.243, 1.184, 8.03], [7.773, 6.522, 7.715], [7.647, 6.42, 11.711], [1.298, 5.998, 14.126], [9.147, 3.828, 6.84], [1.614, 5.299, 5.581], [5.143, 3.171, 12.425], [8.038, 7.598, 5.378], [1.598, 0.23, 5.628], [6.657, 4.666, 8.975], [1.607, 3.85, 6.386], [4.051, 5.562, 8.898], [10.165, 6.702, 6.744], [6.602, 9.758, 5.857], [6.912, 1.175, 11.054], [1.216, 6.734, 6.305], [2.342, 0.004, 12.44], [3.365, 6.619, 11.624], [4.803, 9.701, 9.769], [2.69, 1.112, 6.461], [4.769, 7.359, 11.902], [5.944, 6.264, 11.146], [8.469, 9.386, 12.76], [5.002, 8.518, 10.831], [0.238, 9.344, 10.83], [8.066, 5.465, 8.895], [4.877, 3.949, 10.957], [7.826, 0.09, 11.886], [8.619, 6.443, 6.342], [5.19, 9.317, 8.229], [2.451, 5.576, 8.652], [8.099, 9.102, 6.008], [5.583, 4.026, 21.804], [4.114, 7.527, 23.192], [2.818, 2.28, 23.567], [4.199, 5.897, 19.183], [5.26, 9.276, 23.617], [0.668, 10.016, 15.652], [4.643, 6.045, 16.001], [8.113, 4.028, 21.614], [0.832, 2.026, 16.266], [6.7, 5.776, 22.095], [1.449, 2.28, 22.092], [1.683, 2.247, 19.945], [6.987, 5.745, 19.955], [9.213, 8.105, 17.503], [1.45, 9.278, 22.089], [0.28, 9.28, 18.218], [0.011, 2.276, 23.618], [3.055, 0.525, 19.567], [4.228, 9.324, 19.716], [2.819, 9.281, 23.564], [2.817, 5.782, 23.566], [4.113, 0.526, 23.194], [8.322, 4.106, 19.465], [4.22, 2.295, 19.745], [3.168, 4.132, 19.423], [1.993, 7.407, 14.547], [6.668, 7.554, 18.068], [1.794, 3.986, 17.992], [5.569, 9.323, 18.161], [2.863, 7.528, 21.607], [9.168, 2.718, 14.751], [5.258, 5.776, 23.617], [1.639, 0.459, 18.076], [8.068, 5.779, 23.571], [6.914, 2.233, 19.979], [5.664, 2.261, 18.347], [0.333, 4.029, 21.805], [6.915, 9.328, 19.906], [0.334, 7.529, 21.804], [0.012, 9.278, 23.617], [9.364, 7.528, 23.197], [9.411, 2.253, 19.706], [9.407, 5.955, 19.512], [4.299, 7.954, 15.439], [6.801, 0.549, 17.97], [2.649, 0.744, 16.258], [4.112, 4.026, 23.195], [8.114, 0.528, 21.613], [9.467, 9.31, 19.718], [8.07, 2.28, 23.572], [8.115, 7.527, 21.613], [0.41, 2.376, 18.314], [1.818, 5.779, 19.976], [6.701, 2.278, 22.097], [1.668, 9.272, 19.912], [4.216, 0.641, 17.71], [3.926, 8.186, 17.518], [2.863, 0.528, 21.608], [5.585, 0.528, 21.805], [9.366, 0.527, 23.196], [0.335, 0.528, 21.801], [1.448, 5.78, 22.091], [2.988, 7.575, 19.352], [5.26, 2.277, 23.622], [6.701, 9.278, 22.094], [8.252, 0.54, 19.475], [5.587, 7.527, 21.804], [9.363, 4.027, 23.198], [8.069, 9.28, 23.57], [8.168, 7.551, 19.473], [2.861, 4.028, 21.61], [0.01, 5.778, 23.619], [5.949, 8.922, 16.007], [10.451, 5.382, 14.846], [7.808, 7.964, 15.979], [4.475, 3.761, 17.592], [9.547, 0.578, 17.739], [1.557, 9.359, 13.903], [0.491, 5.67, 18.227], [8.342, 4.632, 14.658], [0.928, 6.114, 12.53], [5.807, 5.619, 17.767], [1.369, 7.532, 17.996], [0.825, 3.29, 14.656], [8.45, 9.538, 14.395], [4.136, 4.148, 15.365], [9.732, 3.998, 17.899], [3.333, 2.283, 15.403], [3.284, 9.718, 15.144], [7.507, 5.942, 15.937], [6.991, 3.828, 17.965], [9.533, 0.837, 15.605]]}, "structure_after_r2SCAN": {"cell_angstrom": [10.5, 10.5, 29.0], "elements": "O O O O O O O O O Si O O Si Si O Si Si Si O O O O O O O Si O O O O O Si O O O O O O O O O O Si Si Si O Si O O O Si O O O Si Si O O Si Si Si O Si O Si Si O O Si O Si Si O Hf O O O O O O O Hf Hf O O O Hf Hf O Hf O O O Hf Hf O Hf O O O Hf O O O O O O Hf O O O O Hf O O Hf O Hf Hf O O O O Hf O Hf O O O O O Hf O Hf Hf O Hf Hf O Hf O Hf O O O O In O O In In In O In O In O In O O O O O In", "tags": "10010001001010111010110111011000110111100011001000000010111011111011000022212112122111212112221111111212121121222111112212211211122222122122212211111111111111111111", "positions_angstrom": [[2.404, 2.054, 10.507], [7.977, 2.748, 7.005], [0.426, 9.484, 7.588], [2.233, 5.016, 14.127], [2.584, 2.646, 5.878], [4.185, 0.449, 6.339], [9.515, 9.741, 5.401], [1.558, 5.708, 9.98], [2.039, 4.202, 7.904], [7.746, 1.691, 8.201], [10.096, 9.416, 12.284], [6.371, 1.012, 7.744], [2.18, 0.79, 9.563], [0.568, 9.525, 5.961], [5.327, 4.168, 13.584], [5.309, 5.039, 9.857], [1.737, 6.718, 11.214], [9.56, 9.828, 8.375], [5.634, 0.431, 10.374], [1.297, 8.131, 5.464], [8.393, 6.172, 10.3], [3.234, 10.101, 9.738], [8.597, 4.931, 5.764], [7.779, 8.029, 12.139], [7.561, 2.064, 9.776], [2.347, 1.718, 12.123], [0.085, 3.268, 6.376], [7.945, 5.446, 12.815], [4.962, 7.785, 13.298], [8.351, 9.051, 7.62], [9.152, 0.88, 8.205], [5.559, 10.349, 6.997], [3.818, 2.211, 12.591], [1.381, 8.232, 10.786], [2.138, 6.81, 7.64], [0.714, 0.205, 9.973], [9.489, 9.044, 9.807], [6.411, 2.254, 12.143], [1.078, 2.406, 12.798], [9.245, 4.48, 8.348], [2.243, 1.184, 8.03], [7.773, 6.522, 7.715], [7.614, 6.461, 11.691], [1.188, 6.246, 14.018], [9.147, 3.828, 6.84], [1.614, 5.299, 5.581], [5.082, 3.174, 12.36], [8.038, 7.598, 5.378], [1.598, 0.23, 5.628], [6.657, 4.666, 8.975], [1.607, 3.85, 6.386], [4.051, 5.562, 8.898], [10.165, 6.702, 6.744], [6.602, 9.758, 5.857], [6.878, 1.236, 11.003], [1.216, 6.734, 6.305], [2.152, 0.104, 12.255], [3.304, 6.629, 11.61], [4.777, 9.729, 9.746], [2.69, 1.112, 6.461], [4.724, 7.362, 11.81], [5.904, 6.24, 11.114], [8.433, 9.454, 12.598], [4.97, 8.459, 10.685], [0.258, 9.374, 10.755], [8.066, 5.465, 8.895], [4.851, 3.907, 10.874], [7.89, 0.17, 11.704], [8.619, 6.443, 6.342], [5.19, 9.317, 8.229], [2.451, 5.576, 8.652], [8.099, 9.102, 6.008], [5.406, 4.372, 21.401], [3.936, 7.872, 22.788], [2.64, 2.625, 23.163], [4.015, 6.226, 18.849], [5.082, 9.622, 23.214], [0.458, 10.173, 15.513], [4.468, 6.356, 15.762], [7.935, 4.373, 21.211], [0.665, 2.218, 15.923], [6.522, 6.122, 21.692], [1.272, 2.625, 21.688], [1.532, 2.629, 19.545], [6.811, 6.047, 19.52], [9.072, 8.386, 17.155], [1.273, 9.624, 21.686], [0.146, 9.592, 17.81], [-0.166, 2.622, 23.215], [2.914, 0.85, 19.208], [4.075, 9.671, 19.38], [2.641, 9.627, 23.161], [2.639, 6.128, 23.162], [3.936, 0.872, 22.791], [8.161, 4.418, 19.045], [4.063, 2.615, 19.386], [2.964, 4.451, 19.038], [1.932, 7.63, 14.403], [6.512, 7.92, 17.738], [1.616, 4.304, 17.553], [5.425, 9.677, 17.838], [2.686, 7.874, 21.204], [9.052, 2.952, 14.459], [5.081, 6.121, 23.214], [1.494, 0.799, 17.746], [7.89, 6.125, 23.167], [6.761, 2.586, 19.581], [5.506, 2.576, 17.988], [0.156, 4.374, 21.402], [6.763, 9.685, 19.526], [0.157, 7.874, 21.401], [-0.166, 9.624, 23.214], [9.187, 7.873, 22.794], [9.26, 2.603, 19.324], [9.242, 6.255, 19.069], [4.15, 8.243, 15.194], [6.66, 0.884, 17.586], [2.522, 1.024, 15.96], [3.935, 4.371, 22.792], [7.936, 0.874, 21.209], [9.31, 9.64, 19.328], [7.892, 2.625, 23.168], [7.937, 7.872, 21.209], [0.249, 2.697, 17.94], [1.607, 6.102, 19.552], [6.523, 2.624, 21.694], [1.504, 9.594, 19.513], [4.081, 0.961, 17.353], [3.763, 8.533, 17.206], [2.686, 0.874, 21.205], [5.408, 0.874, 21.402], [9.188, 0.872, 22.792], [0.157, 0.874, 21.398], [1.271, 6.125, 21.688], [2.806, 7.889, 18.992], [5.082, 2.622, 23.218], [6.524, 9.623, 21.691], [8.103, 0.866, 19.099], [5.41, 7.872, 21.4], [9.186, 4.373, 22.795], [7.891, 9.626, 23.166], [8.056, 7.889, 19.089], [2.683, 4.374, 21.207], [-0.167, 6.124, 23.216], [5.788, 9.27, 15.689], [10.397, 5.677, 14.851], [7.608, 8.255, 15.703], [4.308, 4.097, 17.3], [9.383, 0.905, 17.401], [1.36, 9.533, 13.778], [0.305, 5.997, 17.724], [8.25, 4.808, 14.762], [0.758, 6.348, 12.436], [5.676, 5.953, 17.5], [1.22, 7.852, 17.59], [0.732, 3.546, 14.41], [8.366, 9.728, 14.202], [3.996, 4.449, 15.159], [9.542, 4.294, 17.431], [3.122, 2.611, 15.154], [3.138, 10.012, 14.831], [7.317, 6.239, 15.776], [6.848, 4.094, 17.517], [9.371, 1.071, 15.305]]}, "run_times": ["melt and quench of 2 cells with the learned potential PET-MAD, 64 runs (164 atoms): 2,241 to 4,167 s each on 4 vCPUs (AMD EPYC, Intel Xeon).", "r²SCAN relaxation, 127 runs (164 atoms): 98 to 1,196 s each on 16 vCPUs (AMD EPYC, Intel Xeon).", "HSE06 single point, 4 runs (164 atoms): 420 to 508 s each on 16 vCPUs (AMD EPYC)."]}